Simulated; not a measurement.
{"formula": "CdSiAsP", "space_group": "Cc", "property": "point defect", "of": {"defect": "C on P's site"}, "method": {"name": "HSE06 supercell at one k-point, with the atoms held where r²SCAN left them after a search in PBEsol, and corrected for its size", "program": "VASP 6.6.1, with our DFT code for the band gap and the permittivities, and pydefect 0.10.1 for the correction"}, "notes": ["Charges from +1 to −1 were calculated, in a supercell of 48 atoms whose images lie 10.6 Å apart. There, at one mean-value k-point, away from Γ, VASP relaxed ten defect structures with PBEsol, and then, with r²SCAN, the best at each charge that the defect held. A relaxation stops, often at its first step in the second functional, once it is predicted to gain under 4 meV more in the first or 8 meV in the second, and that gain is counted. One that runs out of steps may have up to 50 meV left. The size correction (after Kumagai and Oba) uses a static permittivity of 12.5 to 13.2 by axis.", "Only the nearest neighbours are listed, so longer bonds may be left out.", "A shallow level's depth isn't the hybrid's own, since the model takes its mass and permittivity from the study in r²SCAN.", "The remaining notes are on the crystal's structure and ground state.", "The gap in r²SCAN is typically 20 to 30% too narrow, by our tests."], "structure": {"cell": {"a": 8.217, "b": 8.213, "c": 6.694, "beta": 127.05}, "sites": [["Cd", "4a", 0, 0.1332, 0], ["Si", "4a", 0.0128, 0.38, 0.5], ["As", "4a", 0.1545, 0.1443, 0.7493], ["P", "4a", 0.1121, 0.3991, 0.251]], "relaxed_in": "r²SCAN", "starting_structure": "a calculated one from the Open Quantum Materials Database"}, "values": {"host_band_gap_eV": 1.82, "stable_charges": [0, -1], "transition_levels": [{"charges": "0/-1", "above_valence_band_eV": 0.02, "below_conduction_band_eV": 1.79, "kind": "shallow acceptor"}]}, "ground_state": {"method": "r²SCAN", "program": "our DFT code", "energy_above_hull_meV_per_atom": 3, "magnetic_order": "none"}, "notes_on_the_results": {"notes": ["VASP then ran HSE06 on two of the defect's structures and on the perfect cell, with the atoms held. Those are the states that were stable in r²SCAN or might become so, and the hybrid hasn't tested any other charge. The valence-band top is the perfect cell's highest level, moved by r²SCAN's step from its k-point to the true top, and the gap of 1.8 eV is HSE06's by our DFT code.", "As the Fermi level rises through the gap, the defect's charge goes from 0 to −1. (0/−1) is shallow: no deeper state of its hole was found, and a hydrogen-like model with a calculated band mass of 0.3 free-electron masses binds it by roughly 0.024 eV. No positive state was found to be stable in the gap.", "Counting from the valence-band top, the study from r²SCAN's energies, in the same gap, has (0/−1) shallow, about 0.024 eV from the valence-band top by a hydrogen-like model.", "At a charge of −1, it has 2 Si at 1.85 Å and 2 Cd at 2.31 Å, where P had 2 Si at 2.26 Å and 2 Cd at 2.57 Å."], "on_the_method": {"known_error": "Only two deep acceptors' levels were checked, which were 0.06 and 0.13 eV deeper than measured."}}, "run_times": {"this_property": ["Our DFT code, r²SCAN single point (8 atoms, 60 k-points): 10 s on 4 vCPUs (AMD EPYC).", "Our DFT code, HSE06 single point with band energies (8 atoms, 80 k-points, bands at 4 k-points): 86 s on 16 vCPUs (AMD EPYC).", "Our DFT code, r²SCAN single point with band energies (8 atoms, 5×5×5 k-mesh, bands at 4 k-points): 13 s on 4 vCPUs (AMD EPYC).", "Our DFT code, r²SCAN DFPT Γ-point phonons, permittivity and Born charges with their ground state (8 atoms, 128 k-points, further k-points of its own for the field's response): 90 s on 16 vCPUs (AMD EPYC).", "pydefect, finite-size charge corrections, 10 runs: 2 to 3 s each on 4 vCPUs (AMD EPYC), summing to 24 s.", "Its runs, timed or not, include those on the perfect crystal, and the semilocal search for the defect's structures."]}}